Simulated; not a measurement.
{"formula": "Fe2Pt3Zn", "space_group": "P4/mmm", "property": "optical response and colour of a metal", "method": {"name": "r²SCAN", "program": "dft", "known_error": "In our tests on 21 metals, its reflectance near 633 nm missed the measured one by 4 percentage points in the median, but by 19 to 28 in copper, TiN and AuAl₂, and in an earlier test by 38 in VN."}, "notes": ["The spectrum is that of independent particles, without local fields or spin–orbit coupling. The free electrons' damping isn't calculated, but taken as 0.1 eV. The transitions between bands are smeared by 0.1 eV, and their lifetimes, which would smooth peaks and dips, are left out.", "A reflectance is a flat surface's at normal incidence, and the colour is that of its mirror reflection in daylight. They and ε are means over polarisations. The film is free-standing and has that mean ε, and the sunlight is AM1.5G. The sphere is far smaller than the wavelength, and a value for a range is a mean over photon energy.", "These are the figures of the magnetic order that is given, and can change much with that order. The plasma energy and colour can be far off if the moments are false.", "The lowest plasmon is taken as the first energy at which ε₁ rises through zero with an ε₂ under 2, or under 5 if that zero is sharp.", "The remaining notes are on the crystal's structure and ground state.", "r²SCAN puts the magnetic metals Cr, Fe and Co too low in energy beside many of their compounds, so one that has been made can seem unstable, most of all where that element is among its competing phases.", "r²SCAN can give a metal moments that are too large, or that the real one lacks, and can choose the wrong order."], "structure": {"cell": {"a": 2.773, "c": 10.923}, "sites": [["Fe", "2g", 0, 0, 0.1676], ["Pt", "1c", 0.5, 0.5, 0], ["Pt", "2h", 0.5, 0.5, 0.3335], ["Zn", "1b", 0, 0, 0.5]], "relaxed_in": "r²SCAN", "starting_structure": "a calculated one from the Alexandria database"}, "values": {"unscreened_plasma_energy_of_free_electrons_eV": 6.43, "least_unscreened_plasma_energy_over_polarisations_eV": 6.3, "polarisation_of_plasmon_and_onset": "none, as they are those of the mean ε", "lowest_plasmon_eV": null, "interband_onset_eV": null, "reflectance_percent": {"450 nm": 55, "550 nm": 59, "633 nm": 59, "650 nm": 58}, "permittivity_at_633_nm": {"ε1": -0.93, "ε2": 26}, "interband_ε2": {"0.5 eV": 20, "0.75 eV": 17, "1 eV": 25, "1.25 eV": 23, "1.5 eV": 22, "2 eV": 25, "3 eV": 16, "5 eV": 6.6}, "plasmonic_quality_−ε1/ε2_at_633_nm": 0.04, "colour_CIELAB": {"L*": 81, "a*": -2, "b*": 3, "C*": 4}, "sunlight_absorbed_by_an_opaque_piece_percent": 37, "daylight_through_a_10_nm_film_percent": 18, "width_of_hyperbolic_range_eV": 0.0, "absorption_of_a_small_sphere_in_water_um2_per_um3": {"400 to 700 nm": 13, "700 to 1350 nm": 5.4}, "mean_interband_ε2_from_800_to_2500_nm": 21}, "ground_state": {"method": "r²SCAN", "program": "dft", "energy_above_hull_meV_per_atom": 5, "magnetic_order": "ferromagnetic"}, "notes_on_the_results": {"notes": ["The free electrons' plasma energy is 6.43 eV (6.5 across c and 6.3 along c). The mean ε₁ first rises through zero at 1.58 eV, but with an ε₂ of 23 that is too damped to count as a plasmon. The mean ε has no plasmon up to 24 eV.", "Up to 8 eV, the mean ε₂ of the transitions between bands has a local peak of 25 at 1.9 eV. It is already over 1 at 0.3 eV, the lowest energy that is looked at, so no onset is given.", "At 633 nm, by axis, ε is 2.0 + 26i across c and −6.8 + 24i along c. Depending on the polarisation, it reflects 57% across c and 62% along c, a contrast of 5 points.", "The absorption of a small sphere of it in water has no strong, clear peak between 0.5 and 5 eV, but rises to 76 μm² per μm³ by 5 eV. The sphere's plasmon needs ε₁ near −3.5 and a small ε₂.", "From 1.42 eV to 2.21 eV, ε₁ is negative for one polarisation and positive for another, and that is the widest of several such stretches. But to count as hyperbolic it has to be larger in size than ε₂ in both, and no such range is 0.05 eV wide. Within that stretch it comes nearest at 1.64 eV, where ε is 5.4 + 23i across c and −7.8 + 25i along c."]}, "run_times": {"this_property": ["r²SCAN single point with independent-particle optics (6 atoms, 1,296 k-points, 324-point k-mesh for the optics, 107 bands, k·p interpolation between the k-points, spin-polarised): 2.5 min on 4 vCPUs (AMD EPYC)."]}}